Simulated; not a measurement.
{"material": "amorphous Y₄₄Si₃₆Al₁₄Ti₆ oxynitride with 16% N", "family": "silicate, aluminate and oxynitride glasses", "design": {"Al": 14, "Mg": 0, "Sr": 0, "La": 0, "Y": 44, "Sc": 0, "Ta": 0, "Ti": 6, "nitrogen": 16}, "nominal_atomic_percent": {"Y": 17.03, "Si": 13.94, "Al": 5.42, "Ti": 2.32, "O": 51.48, "N": 9.81}, "method": "A learned potential (a NEP fitted to r²SCAN) cooled 16 melts of about 399 atoms from 3672 K at 7 K/ps in LAMMPS. Anions were kept from pairing in the melts, and any percentage of N in the name is of the anions. The densities and neighbours are the potential's, at 300 K, over the 16 that stayed amorphous. The mean coordination counts the anions around a cation, which lie within 2.4 Å of Al, 2.1 Å of Si, 2.55 Å of Ti and 3 Å of Y, or 0.1 Å more for nitrogen. The neighbours are counted in the same way. The rest are means over small cells, which the potential quenched faster. r²SCAN in the DFT code relaxed the atoms without spin, in a cell whose volume the potential had set, and HSE06 was run on the result. A gap lies between a cell's highest filled and lowest empty levels at Γ, so tail and defect states count. The formation energy is from the elements' crystals and O₂ and N₂ molecules, with no correction. The quench is many orders of magnitude faster than any real melt's, and the glass has no hydrogen or pores, so a deposited film may be denser or lighter. This composition may crystallise, unmix or lose nitrogen when it is really melted.", "check_against_measurements": {"summary": "This method's density was compared with 56 measurements on bulk silicate, aluminate and oxynitride glasses, of which 23 were new after the potential's last refit. It was 4% low on average and 11% low at worst, in the only glass with Ta, and a change between two glasses was off by 3.7% (root mean square). Only one glass had Ti, and every one with nitrogen also had Mg, Sr, Sc, Y or La. The number density is the same quantity over the known mean mass, so it has the same errors. No deposited film was compared, and nor was any gap, formation energy or coordination number.", "properties": {"density": {"bar": "met", "least_change_taken_as_resolved": "8%"}, "number density": {"bar": "met", "least_change_taken_as_resolved": "8%"}}}, "density_g_per_cm3": {"mean": 3.956, "standard_error": 0.013}, "atoms_per_nm3": {"mean": 76.251, "standard_error": 0.264}, "mean_coordination": {"mean": 5.239, "standard_error": 0.014}, "formation_energy_ev_per_atom": {"mean": -3.037, "standard_error": 0.006}, "r2scan_gap_ev": {"mean": 3.024, "standard_error": 0.117}, "hse06_gap_ev": {"mean": 4.133, "standard_error": 0.105}, "each_glass_density_g_per_cm3": [3.96, 3.948, 4.02, 3.936, 4.0, 3.908, 3.981, 3.917, 4.043, 3.942, 3.874, 3.866, 3.99, 3.955, 3.915, 4.039], "neighbours": {"Al": {"O": {"number": 3.604, "distance_angstrom": 1.808}, "N": {"number": 0.642, "distance_angstrom": 1.878}}, "Si": {"O": {"number": 2.866, "distance_angstrom": 1.648}, "N": {"number": 1.138, "distance_angstrom": 1.716}}, "Ti": {"O": {"number": 3.608, "distance_angstrom": 1.973}, "N": {"number": 1.365, "distance_angstrom": 1.976}}, "Y": {"O": {"number": 5.794, "distance_angstrom": 2.369}, "N": {"number": 0.807, "distance_angstrom": 2.5}}}, "small_cells": {"asked": 6, "relaxed": 6, "with_hse06": 6, "whose_relaxation_ended_early": 0, "with_crystalline_order": 0}, "run_times": ["a learned potential's quench at 7 K/ps in LAMMPS, 4 melts to a run, 4 runs (398 to 400 atoms): 3,611 to 6,013 s each on 4 vCPUs (AMD EPYC).", "a learned potential's quench of 6 small cells in LAMMPS (80 atoms): 284 s on 4 vCPUs (AMD EPYC).", "r²SCAN relaxation, 6 runs (80 to 83 atoms): 37 to 61 s each on 16 vCPUs (AMD EPYC, Intel Xeon).", "r²SCAN single point, 6 runs (80 to 83 atoms): 6 to 15 s each on 16 vCPUs (AMD EPYC, Intel Xeon).", "HSE06 single point, 6 runs (80 to 83 atoms): 16 to 24 s each on 16 vCPUs (AMD EPYC, Intel Xeon)."]}